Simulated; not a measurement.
{"formula": "Sr3Al2P4", "space_group": "C2/c", "property": "point defect", "of": {"defect": "interstitial Al"}, "method": {"name": "DD-RSH-CAM supercell at one k-point, with the atoms held where r²SCAN left them after a search in PBEsol, and corrected for its size", "program": "VASP 6.6.1, with our DFT code for the band gap and the permittivities, and pydefect 0.10.1 for the correction", "known_error": "This sort of defect wasn't checked systematically, but donors' levels deeper than 0.1 eV were 0.4 eV from measured ones on average, and anion vacancies' 0.2 eV."}, "notes": ["Charges from +3 to −1 were calculated, in a supercell of 54 atoms whose images lie 10.2 Å apart. There, at one mean-value k-point, away from Γ, VASP relaxed 14 defect structures with PBEsol, and then, with r²SCAN, the best at each charge that the defect held. A relaxation stops, often at its first step in the second functional, once it is predicted to gain under 4 meV more in the first or 8 meV in the second, and that gain is counted. One that runs out of steps may have up to 50 meV left. The size correction (after Kumagai and Oba) uses a static permittivity of 13.3 to 17.2 by axis.", "Each charge's spin was chosen at a k-point that splits degenerate levels, and in PBEsol unless another came close there, so a higher one may be the true one. Only its likeliest places were calculated, so a lower one may have been missed. Only the nearest neighbours are listed, so longer bonds may be left out.", "The remaining notes are on the crystal's structure and ground state.", "The gap in r²SCAN is typically 20 to 30% too narrow, by our tests."], "caution": "Some of these results are doubtful; see the notes after them.", "values": {"host_band_gap_eV": 2.18, "stable_charges": [3, 2, 1, 0, -1], "transition_levels": [{"charges": "+3/+2", "above_valence_band_eV": 1.33, "below_conduction_band_eV": 0.85}, {"charges": "+2/+1", "above_valence_band_eV": 1.37, "below_conduction_band_eV": 0.8}, {"charges": "+1/0", "above_valence_band_eV": 1.69, "below_conduction_band_eV": 0.48}, {"charges": "0/-1", "above_valence_band_eV": 2.0, "below_conduction_band_eV": 0.18}]}, "structure": {"cell": {"a": 13.199, "b": 10.184, "c": 6.682, "beta": 91.21}, "sites": [["Sr", "4e", 0, 0.0983, 0.25], ["Sr", "8f", 0.1226, 0.3692, 0.5427], ["Al", "8f", 0.2051, 0.1231, 0.9197], ["P", "8f", 0.1186, 0.3225, 0.0237], ["P", "8f", 0.1608, 0.0789, 0.5789]], "relaxed_in": "r²SCAN", "starting_structure": "a calculated one from the Materials Project"}, "ground_state": {"method": "r²SCAN", "program": "our DFT code", "energy_above_hull_meV_per_atom": 0, "magnetic_order": "none"}, "notes_on_the_results": {"notes": ["VASP then ran DD-RSH-CAM on five of the defect's structures and on the perfect cell, with the atoms held. Those are the states that were stable in r²SCAN or might become so, and the hybrid hasn't tested any other charge. The valence-band top is the perfect cell's highest level, moved by r²SCAN's step from its k-point to the true top, and the gap of 2.2 eV is DD-RSH-CAM's by our DFT code. DD-RSH-CAM's share of exact exchange falls from 100% at short range to 14% at long range, which is the inverse of the crystal's electronic permittivity, and is half way between at 0.4 Å.", "As the Fermi level rises through the gap, the defect's charge goes from +3 to +2, then +1, then 0, then −1. (+3/+2) lies 1.33 eV above the valence-band top and 0.85 eV below the conduction-band bottom. (+2/+1) lies 1.37 eV above the valence-band top and 0.80 eV below the conduction-band bottom. (+1/0) lies 1.69 eV above the valence-band top and 0.48 eV below the conduction-band bottom. (0/−1) lies 2.00 eV above the valence-band top and 0.18 eV below the conduction-band bottom.", "Counting from the valence-band top, the study from r²SCAN's energies, in HSE06's gap of 2.0 eV, has (+3/+2) at 1.22 eV; (+2/+1) at 1.35 eV; (+1/0) at 1.53 eV; (0/−1) at 1.92 eV. That puts (+3/+2) 0.75 eV, (+2/+1) 0.63 eV, (+1/0) 0.45 eV and (0/−1) 0.06 eV below HSE06's conduction-band bottom.", "At a charge of +3, it has 4 P at 2.41 to 2.47 Å. At a charge of +2, with one unpaired electron and 38% of the atoms' spin on two Al, it has 4 P at 2.45 to 2.56 Å. At a charge of +1, it has 4 P at 2.56 to 2.69 Å, 2 Al at 3.03 to 3.08 Å and 1 Sr at 3.04 Å. At a charge of 0, with one unpaired electron, it has 3 P at 2.51 to 2.95 Å, 1 Al at 2.76 Å and 2 Sr at 2.99 to 3.04 Å. At a charge of −1, it has 3 P at 2.51 to 2.94 Å, 1 Al at 2.62 Å and 1 Sr at 2.90 Å.", "The charge +2 is stable by only 0.02 eV, which is within this method's error, so it may not be stable at all.", "The remaining notes are on the crystal's structure and ground state.", "Learned potentials relaxed some other structures of this formula and put them higher, and DFT didn't calculate them, so one may still be lower."]}, "run_times": {"this_property": ["Our DFT code, r²SCAN DFPT permittivity and Born charges with their ground state (18 atoms, 32 k-points, further k-points of its own for the field's response): 74 s on 16 vCPUs (AMD EPYC).", "Our DFT code, RPA@r²SCAN dielectric matrix at one q-point with its ground state (18 atoms, 2 k-points, 1,873 empty bands, 150 eV screening cutoff): 69 s on 16 vCPUs (AMD EPYC).", "Our DFT code, DD-RSH-CAM single point (18 atoms, 36 k-points): 90 s on 32 vCPUs (AMD EPYC).", "Our DFT code, r²SCAN single point (18 atoms, 24 k-points): 9 s on 4 vCPUs (AMD EPYC).", "Our DFT code, HSE06 single point (18 atoms, 36 k-points): 84 s on 32 vCPUs (AMD EPYC).", "Our DFT code, r²SCAN single point with band energies (18 atoms, 50 k-points, bands at 4 k-points): 13 s on 4 vCPUs (AMD EPYC).", "Our DFT code, r²SCAN DFPT Γ-point phonons, permittivity and Born charges with their ground state (18 atoms, 32 k-points, further k-points of its own for the field's response): 81 s on 16 vCPUs (AMD EPYC).", "pydefect, finite-size charge corrections, 21 runs: 2 to 4 s each on 4 vCPUs (AMD EPYC), summing to 62 s.", "Its runs, timed or not, include those on the perfect crystal, and the semilocal search for the defect's structures."]}}